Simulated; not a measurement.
{"formula": "CdUO2(TeO3)2", "space_group": "C2/m", "property": "spin–orbit splittings at the band edges", "method": {"name": "r²SCAN with spin–orbit coupling", "program": "dft", "known_error": "In our tests on 11 semiconductors with no atom heavier than tellurium, r²SCAN's split-off energies were typically 5% under the measured ones (in Carrier and Wei, arXiv:cond-mat/0403409), while its gaps are usually too narrow, and its spin splittings have had only one test against measurement (Sakano et al., arXiv:1205.3005)."}, "notes": ["The bands, and so the gap, were made self-consistent with spin–orbit coupling, with no atom moved.", "The crystal has an inversion, which with time reversal keeps every level twofold, so no band's spins are split.", "Coordinates of k are in the reciprocal axes of the conventional cell.", "The remaining notes are on the crystal's structure and ground state.", "Where empty 5f levels set the gap, that in r²SCAN+rVV10 can be far narrower than a hybrid functional's, and we haven't tested it against measurement.", "With spin–orbit coupling a gap in r²SCAN+rVV10 is usually too narrow, so it needn't be nearer the real one than the gap without."], "structure": {"cell": {"a": 12.917, "b": 6.014, "c": 5.042, "beta": 110.33}, "sites": [["Cd", "2a", 0, 0, 0], ["U", "2d", 0, 0.5, 0.5], ["Te", "4i", 0.2013, 0, 0.7315], ["O", "4i", 0.1639, 0, 0.3435], ["O", "4i", 0.4141, 0, 0.7151], ["O", "8j", 0.1017, 0.2214, 0.7729]], "relaxed_in": "r²SCAN+rVV10", "starting_structure": "a calculated one from the Alexandria database"}, "values": {"r²SCAN_gap_without_the_coupling_eV": 2.25, "r²SCAN_gap_with_the_coupling_eV": 2.09, "valence_top_at": "zone-boundary point k = (0, 0, 0.5)", "conduction_bottom_at": "zone-boundary point k = (0.5, 0.5, −0.5)", "valence_spin_splitting_meV": 0, "valence_spin_splitting_coefficient_α_eV_Å": 0, "conduction_spin_splitting_meV": 0, "conduction_spin_splitting_coefficient_α_eV_Å": 0}, "ground_state": {"method": "r²SCAN+rVV10", "program": "dft", "energy_above_hull_meV_per_atom": 36, "magnetic_order": "none"}, "notes_on_the_results": {"notes": ["Without the coupling, neither edge is a threefold level that lies clear of the other bands, so no split-off energy is given."]}, "run_times": {"this_property": ["r²SCAN single point, 2 runs (12 atoms): 12 s (48 k-points) and 22 s (243 k-points) on 4 vCPUs (Intel Xeon).", "r²SCAN single point with band energies (12 atoms, 48 k-points, bands at 105 k-points): 4 s on 16 vCPUs (AMD EPYC).", "r²SCAN single point with band energies (12 atoms, 48 k-points, bands at 15 k-points): 16 s on 4 vCPUs (Intel Xeon).", "r²SCAN+SOC single point with band energies (12 atoms, 48 k-points, with a search for the band edges over many further k-points): 15 s on 16 vCPUs (Intel Xeon).", "Together these used 8.4 vCPU-minutes."]}}